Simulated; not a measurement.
{"formula": "Ca[B(OH)4]2·2H2O", "space_group": "P2/c", "property": "orbital make-up of the electronic states", "method": {"name": "r²SCAN+rVV10, with Löwdin's projections of the states", "program": "our DFT code", "known_error": "In our tests on 61 crystals, our DFT code and VASP agreed within 0.05 eV on a centre and 1 point on a share nine times in ten, but another choice of orbitals often changes a share by 10 to 60% of itself, and typically moves a centre by 0.1 eV, or by 0.3 for an early metal's d and 0.7 for a metal's p."}, "notes": ["Our DFT code projects the states on free atoms' orbitals, made orthogonal by Löwdin's method, and our own script averages over energy, so counts and shares are approximate.", "A shell's centre is the mean energy of the middle 80% of its filled states, over all its element's atoms, and its marks are the means around their 10% and 90% points. Its count includes its share of the bonds, so a formally empty shell has one too.", "What a shell has below the lowest energy that is counted, as in the 2s bands of N, O and F, is left out, so its count can be short.", "Energies are from the valence-band top, and states are counted down to −12 eV. A shell may have gaps between its marks, so its centre is a mean and needn't be a level. Weight in a distant band can pull a mark far out, and the centre too.", "The shares of the highest filled and the lowest empty state are means over any states that are degenerate with them. Those within 0.3 eV can differ, since a flatter band nearby can outweigh that state.", "The empty d shell of Ca is projected on for the shares, and not for the counts.", "The d shell of Ca is wide enough to take in part of the neighbours' states, so its weight in the filled states can be too high.", "The remaining notes are on the crystal's structure and ground state.", "The gap in r²SCAN+rVV10 is typically 20 to 30% too narrow, by our tests."], "caution": "Some of these results are doubtful; see the notes after them.", "values": {"filled_shells": {"H 1s": {"electrons_per_atom": 0.4, "centre_eV": -6.0, "lower_mark_eV": -7.5, "upper_mark_eV": -3.0}, "B 2p": {"electrons_per_atom": 1.1, "centre_eV": -5.08, "lower_mark_eV": -6.9, "upper_mark_eV": -2.5}, "O 2p": {"electrons_per_atom": 5.0, "centre_eV": -2.75, "lower_mark_eV": -6.9, "upper_mark_eV": -0.4}}, "shares_within_0.3_eV_of_the_valence_band_top_percent": {"O 2p": 97, "Ca 3d": 1, "the rest": 1}, "shares_within_0.3_eV_of_the_conduction_band_bottom_percent": {"H 1s": 41, "O 2p": 5, "B 2p": 1, "Ca 3d": 1, "the rest": 53}, "shares_of_the_highest_filled_state_percent": {"O 2p": 98, "Ca 3d": 1, "the rest": 1}, "shares_of_the_lowest_empty_state_percent": {"H 1s": 40, "O 2p": 3, "B 2p": 1, "the rest": 55}}, "structure": {"cell": {"a": 7.819, "b": 6.522, "c": 7.876, "beta": 104.43}, "sites": [["Ca", "2e", 0, 0.033, 0.25], ["H", "4g", 0.085, 0.3406, 0.0135], ["H", "4g", 0.2161, 0.4803, 0.2495], ["H", "4g", 0.3391, 0.1623, 0.8077], ["H", "4g", 0.3554, 0.2313, 0.4148], ["H", "4g", 0.3672, 0.3278, 0.0788], ["H", "4g", 0.3764, 0.0897, 0.1001], ["B", "4g", 0.1846, 0.2733, 0.5705], ["O", "4g", 0.0078, 0.225, 0.9646], ["O", "4g", 0.2286, 0.4817, 0.6336], ["O", "4g", 0.2279, 0.2532, 0.4007], ["O", "4g", 0.2718, 0.1129, 0.6931], ["O", "4g", 0.421, 0.2046, 0.0422]], "relaxed_in": "r²SCAN+rVV10", "starting_structure": "a measured one from the Crystallography Open Database"}, "ground_state": {"method": "r²SCAN+rVV10", "program": "our DFT code", "energy_above_hull_meV_per_atom": 3, "magnetic_order": "none"}, "notes_on_the_results": {"notes": ["The rest of the states lies in shells that aren't named, such as most elements' outer s, or in no orbital, as between the atoms. At the conduction-band bottom it is so large that the named shells are a poor description. Most metals' empty p shells aren't projected on, so their neighbours' counts and shares take in part of that weight.", "The remaining notes are on the crystal's structure and ground state.", "Its volume ends 6% smaller than in the measured structure from which it began. The calculation leaves out thermal and zero-point expansion."]}, "run_times": {"this_property": ["Our DFT code, r²SCAN+rVV10 single point with density of states, 2 runs (50 atoms, 4×4×4 k-mesh, 576-point k-mesh for the density of states): 56 to 59 s each on 16 vCPUs (AMD EPYC).", "Of these, the runs added for the analysis of the shells (methods run: r²SCAN+rVV10) used 16 vCPU-minutes.", "Of these, the runs added for the analysis of the band edges (methods run: r²SCAN+rVV10) used 15 vCPU-minutes.", "A calculation may also rest on runs that weren't added for it."]}}